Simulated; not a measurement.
{"formula": "Y2MgRh2", "space_group": "Immm", "property": "plasma frequency and Fermi velocity", "method": {"name": "r²SCAN", "program": "The DFT code and BoltzTraP2 26.3.1", "known_error": "In our tests on 28 metals, its plasma frequencies missed the measured ones by 13% in the median and were mostly too high, most of all in the magnets Fe and FeSn, at 1.7 and 2.6 times the measured."}, "notes": ["BoltzTraP2 interpolated the bands from 820 irreducible k-points. The sums over the Fermi surface are at 300 K, without spin–orbit coupling. The plasma frequency is Drude's, unscreened. All electrons are taken to have one mean free path λ, which isn't calculated. Correlations that make electrons heavier are left out."], "values": {"plasma_frequency_eV": 4.09, "rms_fermi_velocity_1e5_m_per_s": 5.08, "resistivity_times_mean_free_path_1e-16_ohm_m2": 15.6, "lowest_plasma_frequency_eV": 3.68, "highest_plasma_frequency_eV": 4.61, "resistivity_times_mean_free_path_along_best_axis_1e-16_ohm_m2": 12.1, "resistivity_times_mean_free_path_along_worst_axis_1e-16_ohm_m2": 19.5}, "structure": {"cell": {"a": 4.214, "b": 5.957, "c": 8.29}, "sites": [["Y", "4i", 0, 0, 0.2977], ["Mg", "2b", 0, 0.5, 0.5], ["Rh", "4g", 0, 0.2704, 0]], "relaxed_in": "r²SCAN", "starting_structure": "a calculated one from the Alexandria database"}, "ground_state": {"method": "r²SCAN", "program": "dft", "energy_above_hull_meV_per_atom": 2, "magnetic_order": "none"}, "notes_on_the_results": {"notes": ["The plasma frequency is 4.61 eV along a, 3.91 along b and 3.68 along c, with a root mean square of 4.09. On their own k-mesh, these sums have 0.52 states per eV and atom at the Fermi level.", "The resistivity times λ is 12.1 × 10⁻¹⁶ Ω m² along a, 17.3 along b and 19.5 along c, with a harmonic mean of 15.6."]}, "run_times": {"this_property": ["r²SCAN single point with band energies, 4 runs (5 atoms, 576 k-points): from 14 s (bands at 136 k-points) to 25 s (bands at 320 k-points) on 4 vCPUs (AMD EPYC), summing to 82 s.", "r²SCAN single point with band energies (5 atoms, 576 k-points, bands at 820 k-points): 13 s on 16 vCPUs (AMD EPYC).", "BoltzTraP2, band interpolation and Boltzmann transport, 3 runs (5 atoms, 4 bands): from 7 s (136 irreducible k-points) to 8 s (820 irreducible k-points) on 4 vCPUs (AMD EPYC), summing to 23 s.", "Together these used 10 vCPU-minutes."]}}